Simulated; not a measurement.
{"formula": "NaLiCu2O4", "space_group": "Cm", "property": "relaxed structure and formation energy", "method": {"name": "r²SCAN", "program": "dft", "known_error": "On oxides and halides in our tests, it missed measured formation enthalpies by 0.07 eV per atom and volumes by 1% on average. Its competing phases and elements may have used any of our builds. Put on one zero, their energies agreed within 0.13 meV per atom in nine of ten, but about one magnetic run in fifty ended in another state."}, "notes": ["A learned potential took the relaxation's first steps, and DFT finished it. No distortion of lower symmetry was looked for, except any that an order of spins or orbitals brings, so the crystal may be unstable against one.", "The hull is built from a list of measured and predicted phases of these elements, in the same method. Most of those were relaxed by a learned potential and then loosely by DFT, which in a few left the potential's cell as it was.", "In our tests the cohesive energies of 22 transition metals missed by 0.4 eV per atom on average, and a compound carries its elements' errors in proportion.", "A label such as Cu1 counts that element's sites, in the structure's order.", "The formation energy is relative to bcc Na, bcc Li, fcc Cu and O₂ molecules.", "Our list of phases has no other structure of this formula, so none was compared."], "caution": "Some of these results are doubtful; see the notes after them.", "values": {"formation_energy_eV_per_atom": -1.174, "energy_above_hull_meV_per_atom": 45, "cohesive_energy_eV_per_atom": 3.9, "band_gap_eV": 0.35, "gap_is_direct": false, "least_direct_gap_eV": 0.75, "density_g_per_cm3": 4.1, "volume_Å3_per_atom": 11.18, "magnetic_order": "none", "dimensions_of_bonding": 3, "is_polar": true, "nearest_neighbours_Å": {"Cu–O": 1.81, "Li–O": 1.87, "Na–O": 2.25}, "neighbours": {"Na": "6 O at 2.25 to 2.46 Å [NaO₆ octahedron, angles 68 to 107°]", "Li": "4 O (1 at 1.87, 2 at 2.00 and 1 at 2.01 Å) [LiO₄, with angles of 85, 101, 110 and 127°]", "Cu1 and Cu2": "4 O at 1.81 to 1.84 Å [CuO₄ square, angles 83 to 97°]", "O1": "2 Cu at 1.82 Å, 1 Li at 1.87 Å and 1 Na at 2.33 Å", "O2": "2 Cu at 1.81 Å (97° apart) and 2 Na at 2.25 Å", "O3": "2 Cu at 1.83 Å, 1 Li at 2.01 Å and 2 Na at 2.42 Å", "O4": "2 Cu at 1.84 Å, 2 Li at 2.00 Å and 1 Na at 2.46 Å"}, "shortest_distances_of_other_pairs_Å": {"Li–Cu": 2.68, "Na–Na": 2.71, "Li–Li": 2.71, "Cu–Cu": 2.71, "Na–Cu": 3.0, "Na–Li": 3.15}, "lowest_mixture_of_other_formulas": [{"formula": "LiCuO2", "space_group": "P2_1/c", "share_of_atoms": 0.5, "formation_energy_eV_per_atom": -1.28, "structure_is_from": "OQMD"}, {"formula": "NaCuO2", "space_group": "C2/m", "share_of_atoms": 0.5, "formation_energy_eV_per_atom": -1.158, "structure_is_from": "the Materials Project"}], "energy_above_that_mixture_meV_per_atom": 45}, "structure": {"cell": {"a": 10.227, "b": 2.712, "c": 7.796, "beta": 124.18}, "sites": [["Na", "2a", 0, 0, 0], ["Li", "2a", 0.3003, 0, 0.5597], ["Cu", "2a", 0.134, 0, 0.729], ["Cu", "2a", 0.8361, 0, 0.2207], ["O", "2a", 0.2578, 0, 0.2933], ["O", "2a", 0.4024, 0, 0.1334], ["O", "2a", 0.5353, 0, 0.7724], ["O", "2a", 0.7309, 0, 0.6813]], "relaxed_in": "r²SCAN", "before_relaxation": {"source": "a calculated one, made by putting other elements into a structure from the Materials Project or the Crystallography Open Database and relaxing it with the learned potential PET-OMat", "space_group": "Cm", "cell": {"a": 10.422, "b": 2.753, "c": 7.835, "beta": 121.71}, "sites": [["Na", "2a", 0, 0, 0], ["Li", "2a", 0.3089, 0, 0.5642], ["Cu", "2a", 0.1383, 0, 0.728], ["Cu", "2a", 0.8289, 0, 0.2165], ["O", "2a", 0.2496, 0, 0.289], ["O", "2a", 0.4004, 0, 0.135], ["O", "2a", 0.5348, 0, 0.7643], ["O", "2a", 0.7396, 0, 0.6859]]}}, "notes_on_the_results": {"notes": ["With a gap as narrow as this crystal's, r²SCAN can put the wrong valley lowest, as it does in Ge.", "Through its 6 O, Na shares edges with 2 Na, 2 Li and 2 Cu, and corners with 1 Li and 8 Cu. Through its 4 O, Li shares edges with 2 Na and 1 Cu, and corners with 1 Na, 2 Li (Li–O–Li 85°) and 6 Cu. Through its 4 O, Cu1 shares edges with 1 Na, 1 Li and 2 Cu, and corners with 4 Na and 4 Li. Through its 4 O, Cu2 shares edges with 1 Na and 2 Cu, and corners with 4 Na and 2 Li.", "No lower state came from starting with parallel or opposed spins.", "The band gap is indirect, from a point near k = (0, 0.48, 0) to a point near k = (0.99, 0.28, −0.51). The least direct gap lies at a point near k = (1, 0.25, −0.5). Here k is in the reciprocal axes of the conventional cell.", "In r²SCAN, a gap as narrow as this crystal's is often half the real one, or less."]}, "run_times": {"relaxation_and_ground_state": ["r²SCAN single point, 5 runs (8 atoms): from 5 s (135 k-points, light settings) to 27 s (648 k-points) on 4 vCPUs, summing to 73 s.", "r²SCAN relaxation (8 atoms, 225 k-points, 6 steps): 21 s on 4 vCPUs (Intel Xeon 6975P-C).", "r²SCAN single point with band energies, 3 runs (8 atoms, 240 k-points): from 7 s (bands at 30 k-points) to 23 s (bands at 388 k-points) on 4 vCPUs, summing to 42 s.", "Together these used 9.1 vCPU-minutes."]}}